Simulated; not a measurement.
{"formula": "Fr3YbF6", "space_group": "R-3m", "property": "orbital make-up of the electronic states", "method": {"name": "r²SCAN, with Löwdin's projections of the states", "program": "our DFT code", "known_error": "In our tests on 61 crystals, our DFT code and VASP agreed within 0.05 eV on a centre and 1 point on a share nine times in ten, but another choice of orbitals often changes a share by 10 to 60% of itself, and typically moves a centre by 0.1 eV, or by 0.3 for an early metal's d and 0.7 for a metal's p."}, "notes": ["Our DFT code projects the states on free atoms' orbitals, made orthogonal by Löwdin's method, and our own script averages over energy, so counts and shares are approximate.", "A shell's centre is the mean energy of the middle 80% of its filled states, over all its element's atoms, and its marks are the means around their 10% and 90% points. Its count includes its share of the bonds, so a formally empty shell has one too.", "What a shell has below the lowest energy that is counted, as in the 2s bands of N, O and F, is left out, so its count can be short.", "Energies are from the valence-band top, and states are counted down to −12 eV. A shell may have gaps between its marks, so its centre is a mean and needn't be a level. Weight in a distant band can pull a mark far out, and the centre too.", "The shares of the highest filled and the lowest empty state are means over any states that are degenerate with them. Those within 0.3 eV can differ, since a flatter band nearby can outweigh that state.", "The rest of the states lies in shells that aren't named, such as most elements' outer s, or in no orbital, as between the atoms. Most metals' empty p shells aren't projected on, so their neighbours' counts and shares take in part of that weight.", "The d shell of Yb is wide enough to take in part of the neighbours' states, so its weight in the filled states can be too high.", "These states are calculated without spin–orbit coupling, which would split Yb 4f.", "The remaining notes are on the crystal's structure and ground state.", "Nearly all the compounds of Fr from which the hull is built are copies of like elements' compounds, so a missing competing phase is likelier than usual.", "r²SCAN binds trivalent Yb too weakly, by about 0.6 eV for each Yb atom beyond its usual error, and divalent YbCl₂ by 0.4, in our tests against measurement. It also puts Yb's filled 4f levels too high, which narrows the gap of a compound of divalent Yb or closes it.", "Beside the open 4f shell of trivalent Ce, Eu or Yb, the gap in r²SCAN usually opens at the 4f levels, and was 4 to 8 times too narrow in our tests on five oxides.", "With spin–orbit coupling a gap in r²SCAN is usually too narrow, so it needn't be nearer the real one than the gap without.", "r²SCAN can choose the wrong magnetic order, or give one to a crystal that really has none."], "caution": "The crystal's structure or ground state is in some doubt; see the notes after the results.", "structure": {"cell": {"a": 6.72, "c": 19.886}, "sites": [["Fr", "3a", 0, 0, 0], ["Fr", "6c", 0, 0, 0.2233], ["Yb", "3b", 0, 0, 0.5], ["F", "18h", 0.1539, 0.8461, 0.5593]], "relaxed_in": "r²SCAN", "starting_structure": "a guess, made by putting other elements into another crystal's structure, with its cell estimated from like compounds, by learned potentials and a fit to DFT's volumes"}, "values": {"filled_shells": {"Yb 5d": {"electrons_per_atom": 1.1, "centre_eV": -3.63, "lower_mark_eV": -6.1, "upper_mark_eV": -3.0}, "Yb 4f": {"electrons_per_atom": 13.0, "centre_eV": -1.08, "lower_mark_eV": -2.5, "upper_mark_eV": -0.1}, "F 2p": {"electrons_per_atom": 5.7, "centre_eV": -2.82, "lower_mark_eV": -3.9, "upper_mark_eV": -2.2}}, "shares_within_0.3_eV_of_the_valence_band_top_percent": {"Yb 4f": 95, "F 2p": 4, "the rest": 1}, "shares_within_0.3_eV_of_the_conduction_band_bottom_percent": {"Yb 4f": 94, "F 2p": 5, "the rest": 1}, "shares_of_the_highest_filled_state_percent": {"Yb 4f": 92, "F 2p": 7, "the rest": 1}, "shares_of_the_lowest_empty_state_percent": {"Yb 4f": 95, "F 2p": 4, "the rest": 1}, "other_spins_edge_below_the_valence_band_top_eV": 0.96, "other_spins_edge_above_the_conduction_band_bottom_eV": 2.88, "top_and_bottom_have_opposite_spins": false}, "ground_state": {"method": "r²SCAN", "program": "our DFT code", "energy_above_hull_meV_per_atom": 0, "magnetic_order": "ferromagnetic", "kind_of_order_is_decided_in_this_method": false}, "notes_on_the_results": {"notes": ["The remaining notes are on the crystal's structure and ground state.", "The crystal's relaxation moved far from the starting structure.", "The crystal's relaxation began in space group Fm-3m with 10 atoms in the primitive cell, and didn't keep that symmetry.", "The magnetic order is undecided, since the lowest states are too close to rank with confidence."]}, "run_times": {"this_property": ["Our DFT code, r²SCAN single point with density of states (10 atoms, 5×5×5 k-mesh, 11×11×11 k-mesh for the density of states, spin-polarised): 59 s on 16 vCPUs (Intel Xeon)."]}}